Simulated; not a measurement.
{"formula": "SrCaZn4", "space_group": "Imm2", "property": "electric field gradients and quadrupole couplings", "method": {"name": "r²SCAN", "program": "dft", "known_error": "In our tests on 74 crystals, 83 quadrupole couplings of various elements lay typically 10% from the measured ones, and within 25% four times in five, though small ones can be far off."}, "notes": ["The gradients are for atoms at rest. Vzz is the tensor's principal value of largest size. A coupling is the size of eQVzz/h, for the isotope's tabulated quadrupole moment Q (Stone, IAEA, INDC(NDS)-0833, 2021). A site's number counts its element's sites in the structure's order."], "caution": "Some of these results are doubtful; see the notes after them.", "values": {"sites": {"Sr": {"Vzz_1e21_V_per_m2": 3.07, "asymmetry": 0.07, "isotope": "87Sr", "quadrupole_coupling_size_MHz": 22.6, "highest_NQR_line_MHz": 3.77}, "Ca": {"Vzz_1e21_V_per_m2": 0.85, "asymmetry": 0.21, "isotope": "43Ca", "quadrupole_coupling_size_MHz": 0.839, "highest_NQR_line_MHz": 0.179}, "Zn1": {"Vzz_1e21_V_per_m2": -1.93, "asymmetry": 0.53, "Vzz_axis": "along a", "isotope": "67Zn", "quadrupole_coupling_size_MHz": 5.69, "highest_NQR_line_MHz": 1.63}, "Zn2": {"Vzz_1e21_V_per_m2": 2.9, "asymmetry": 0.42, "Vzz_axis": "at 82° to its shortest bond (to Zn)", "isotope": "67Zn", "quadrupole_coupling_size_MHz": 8.56, "highest_NQR_line_MHz": 2.49}}}, "structure": {"cell": {"a": 4.65, "b": 7.571, "c": 7.502}, "sites": [["Sr", "2a", 0, 0, 0], ["Ca", "2b", 0, 0.5, 0.1051], ["Zn", "4d", 0, 0.1819, 0.3984], ["Zn", "4d", 0, 0.3169, 0.7241]], "relaxed_in": "r²SCAN", "starting_structure": "a calculated one from the Alexandria database"}, "ground_state": {"method": "r²SCAN", "program": "dft", "energy_above_hull_meV_per_atom": 8, "magnetic_order": "none"}, "notes_on_the_results": {"notes": ["At Sr and Ca, a coarser mesh of k-points may change the gradient by up to a quarter, or by 0.04 × 10²¹ V/m² where it is small."]}, "run_times": {"this_property": ["r²SCAN single point with electric field gradients (6 atoms, 3,072 k-points): 26 s on 16 vCPUs (AMD EPYC).", "r²SCAN single point with electric field gradients (6 atoms, 1,440 k-points): 38 s on 4 vCPUs (AMD EPYC).", "Together these used 9.5 vCPU-minutes."]}}